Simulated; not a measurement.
{"step": "SiBrCl2* → SiCl2* + Br*", "face": "ZrSi₂(021)", "about": "Part of a network of reactions for the thermal atomic layer deposition of ZrSi2 on itself. The slab was cut from the crystal at rev-vdW-DF2's lattice (a = 3.698, b = 14.789, c = 3.674 Å), and is 8.9 Å thick, with its lowest 56% of atoms held and Si outermost. In rev-vdW-DF2 it had the lowest surface energy, by only 2.8%, of 36 endings of 9 low-index faces that aren't polar, each in its smallest cell, at chemical potentials midway between those of the film's equilibria with its two neighbouring solids. In rev-vdW-DF2's tests of this slab with Cl, CO and an adatom, a finer k-mesh than the energies' moved an energy of adsorption by up to 0.02 eV (1.3%), a wider cell (where the site was the same) by 0.03 eV (2.3%), and more held layers by 0.10 eV (7.1%), where the percentages are of those energies' mean size. By rev-vdW-DF2's static energies this ending would take up more Si even at the film's Si-poor limit, so a lone fragment here binds to a face that would probably be partly covered.", "method": "Plane-wave PAW DFT in our DFT code. rev-vdW-DF2 made the structures and vibrations, from starts that learned potentials proposed, and r²SCAN+rVV10, optB88-vdW and RPBE are single points on those structures. optB88-vdW is close kin to rev-vdW-DF2, so their agreement shows little, and RPBE has no dispersion, so it binds large fragments too weakly. A star marks what is adsorbed. Each fragment is alone in its cell on a clean face, where a film that grows is crowded and rough. Energies are electronic, with no zero-point energy unless they say so. The slab is Zr18Si36, with its lowest 30 atoms held, in a cell of 0.92 nm² by 25 Å, with a dipole correction. Its k-mesh is 2×2 shifted for structures and 3×3 for energies, which are extrapolated from a Gaussian smearing of 0.2 eV. Each energy had a search for lower electronic states. rev-vdW-DF2's also tested for a magnet, and the other methods have spin only where it found one. Wavenumbers are with the slab held still, so by the reduced mass the stretch of a bond to one of its atoms is too low, by up to about half where that atom is much the lighter. Reactants and products are each at their lowest found, and apart, from runs that aren't among those timed here. Atoms count as bonded within 1.22 times the sum of their covalent radii plus 0.1 Å, and hollows of different stacking aren't told apart.", "search": "The learned potential PET-MAD began 18 scans and 40 guesses with the bonds half made, and refined the lowest, which it also tried at 24 other places. Another learned potential climbed from 32 copies of the lowest tops. DFT tried 4 of the lowest paths, and a lower one may exist. Moves between sites and conformers are taken to be faster than the step. One calculator jumped between all these structures, which is the likely cause of any warning on its trajectory's energy.", "known_errors": ["Against 15 barriers of small molecules on Ru, Rh, Ir and NiAl, derived from measurements (three are those of functionals that match molecular beams, one of them RPBE), the mean absolute error was 0.41 eV (46% of the mean size) in rev-vdW-DF2, 0.50 (55%) in r²SCAN+rVV10, 0.35 (39%) in optB88-vdW and 0.16 (18%) in RPBE. On average rev-vdW-DF2 put the 7 from the gas 0.56 eV (77%) too low, the 5 splittings on the surface 0.29 eV (31%) too low and the 3 recombinations 0.28 eV (22%) too high. In rev-vdW-DF2, 29 differences between them of over 0.2 eV (0.87 on average) were 58% off, and 86% had the right sign. So rev-vdW-DF2 missed our pass mark (0.2 eV and 25%, with differences under 50% off and 85% right in sign). RPBE met it. Trends between faces are barely tested. No measured case had a halogen, a precursor or a large ligand, or was on Mo or a silicide.", "A random 162 steps were searched again on PET-MAD alone, about three times as hard and from another seed. In rev-vdW-DF2 its top was over 0.1 eV lower (about 14% of a typical barrier) in 24, and that much higher in 11. Only 10 of the lower ones were converged saddles that lead to the products, and those were at most 0.5 eV lower.", "As a test of the program alone, VASP made r²SCAN+rVV10 single points on the same structures for 1099 steps of smaller fragments without spin. Its barriers differed from our DFT code's by a mean 0.004 eV (0.6% of their mean size), and by at most 0.03."], "outcome": "The top is a saddle that was converged on DFT's forces, with a negative curvature along its mode. DFT relaxations from its two sides gave the structures before and after it. Those could stop at 0.05 eV/Å, so either may be a shelf and no true minimum.", "top_above_the_reactants_eV": {"rev-vdW-DF2": 0.28, "r²SCAN+rVV10": 0.39, "optB88-vdW": 0.36, "RPBE": 0.47, "range": "0.19 eV, 51% of their mean size (0.11 eV without RPBE)"}, "reaction_energy_eV": {"rev-vdW-DF2": -0.78, "r²SCAN+rVV10": -0.84, "optB88-vdW": -0.69, "RPBE": -0.75, "range": "0.15 eV, 20% of their mean size (0.15 eV without RPBE)", "signs": "agree"}, "rates": {"about": "By transition-state theory, at kT/h over the highest in free energy of the top and the two sides, with no tunnelling, diffusion or count of equivalent paths. Where two fragments meet, a constant is per site, and is to be multiplied by both coverages. The adsorbate's atoms vibrate harmonically on a rigid slab, with imaginary modes and those under 50 cm⁻¹ raised to that, which understates the entropy of what is loosely bound.", "°C": [200, 300, 400], "forward": {"rev-vdW-DF2_zero_point_change_to_the_top_eV": -0.02, "rev-vdW-DF2_prefactor_over_the_top_at_300_°C_per_s": "3.3e+12", "log10_rate_constant_per_s": {"rev-vdW-DF2": [9.8, 10.3, 10.6], "r²SCAN+rVV10": [8.6, 9.3, 9.8], "optB88-vdW": [8.9, 9.6, 10.0], "RPBE": [7.7, 8.6, 9.2], "range": [2.1, 1.7, 1.4], "range_without_RPBE": [1.2, 1.0, 0.8]}}, "backward": {"rev-vdW-DF2_zero_point_change_to_the_top_eV": -0.01, "rev-vdW-DF2_prefactor_over_the_top_at_300_°C_per_s": "3.7e+12", "log10_rate_constant_per_s": {"rev-vdW-DF2": [1.4, 3.4, 4.8], "r²SCAN+rVV10": [-0.4, 1.8, 3.5], "optB88-vdW": [1.5, 3.5, 4.8], "RPBE": [-0.3, 2.0, 3.6], "range": [1.9, 1.7, 1.3], "range_without_RPBE": [1.9, 1.7, 1.3]}}}, "in_rev-vdW-DF2": {"apart": {"SiBrCl2*": "Si to 1 Si; Br to 1 Zr", "Br*": "Br to 1 Si and 1 Zr", "SiCl2*": "Si to 2 Si and 1 Zr"}, "along_the_path": {"before": {"eV_against_the_top_on_the_structures_mesh": -0.03, "parting_Si2–Br4_Å": 2.47, "bonded": "Si to 1 Si; Cl to 1 Zr; Br to 1 Si and 1 Zr"}, "top": {"eV_against_the_top_on_the_structures_mesh": 0.0, "parting_Si2–Br4_Å": 2.88, "bonded": "Si to 1 Si; Cl to 1 Zr; Br to 1 Si and 1 Zr"}, "after": {"eV_against_the_top_on_the_structures_mesh": -0.25, "parting_Si2–Br4_Å": 3.69, "bonded": "Si to 1 Si; Cl to 1 Zr; Br to 1 Si and 1 Zr"}}, "at_the_top": {"bonds_to_the_slab_Å": {"Si2–Si(s)": [2.27], "Cl3–Zr(s)": [3.02], "Br4–Si(s)": [2.48], "Br4–Zr(s)": [2.87]}, "own_bonds_Å": {"Cl1–Si2": 2.07, "Si2–Cl3": 2.13, "Si2–Br4": 2.88}, "bader_charge_e": -0.82, "bader_charges_e": {"Cl1": -0.71, "Si2": 1.17, "Cl3": -0.74, "Br4": -0.53}, "work_function_eV": {"clean": 4.95, "with_it": 4.67}, "d_band_centre_of_the_bonded_atoms_when_clean_eV": 1.31, "largest_move_of_a_slab_atom_Å": 0.36, "wavenumbers_cm-1": "25i 38 53 78 86 94 102 129 168 231 431 527", "structure_Å": "Cl1 0.00 0.00 3.18; Si2 -0.98 0.54 1.43; Cl3 -2.22 2.18 1.96; Br4 -3.23 -1.27 1.37; Si(s) -0.11 1.00 -0.62; Zr(s) -2.46 2.55 -1.02; Zr(s) -4.50 -0.53 -1.09; Si(s) -2.16 -2.12 -0.70"}}, "run_times": ["a search for a fragment's poses with the learned potential PET-MAD (58 atoms): 229 s on 16 vCPUs (AMD EPYC).", "a search for a step's saddles with the learned potential PET-MAD (58 atoms): 910 s on 16 vCPUs (AMD EPYC).", "rev-vdW-DF2 search for a saddle and its ends in our DFT code, with the learned potential PET-MAD choosing the steps, 2 runs (58 atoms): 304 to 672 s each on 16 vCPUs (Intel Xeon).", "rev-vdW-DF2 relaxation of a slab in our DFT code (54 atoms): 18 s on 16 vCPUs (AMD EPYC).", "rev-vdW-DF2 single point on a slab in our DFT code, with a search for lower electronic states, 3 runs (54 to 58 atoms): 11 to 263 s each on 16 vCPUs (AMD EPYC, Intel Xeon).", "r²SCAN+rVV10 single point on a slab in our DFT code, with a search for lower electronic states, 2 runs (54 to 58 atoms): 105 to 108 s each on 16 vCPUs (Intel Xeon).", "optB88-vdW single point on a slab in our DFT code, with a search for lower electronic states, 2 runs (54 to 58 atoms): 25 to 50 s each on 16 vCPUs (AMD EPYC, Intel Xeon).", "RPBE single point on a slab in our DFT code, with a search for lower electronic states, 2 runs (54 to 58 atoms): 16 to 24 s each on 16 vCPUs (AMD EPYC).", "searches for saddles and their ends with a learned potential, and not DFT (58 atoms): 21 s on one shared H100.", "rev-vdW-DF2 force constants of an adsorbate by finite differences in our DFT code (58 atoms): 525 s on 16 vCPUs (Intel Xeon)."]}